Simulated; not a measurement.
{"formula": "CoNb2Se6", "space_group": "C2/m", "property": "relaxed structure and formation energy", "method": {"name": "r²SCAN+rVV10", "program": "dft", "known_error": "On layered crystals in our tests, it missed measured formation enthalpies by 0.08 eV per atom and volumes by 1.9% on average. Its competing phases and elements may have used any of our builds. Put on one zero, their energies agreed within 0.13 meV per atom in nine of ten, but about one magnetic run in fifty ended in another state."}, "notes": ["The hull is built from a list of measured and predicted phases of these elements, in the same method. Most of those were relaxed by a learned potential and then loosely by DFT, which in a few left the potential's cell as it was.", "In our tests the cohesive energies of 22 transition metals missed by 0.4 eV per atom on average, and a compound carries its elements' errors in proportion.", "The states at the Fermi level are averaged over about 0.1 eV.", "A label such as Se1 counts that element's sites, in the structure's order.", "The formation energy is relative to ferromagnetic fcc Co (lower in r²SCAN+rVV10 than its usual form), bcc Nb and trigonal Se.", "Our list of phases has no other structure of this formula, so none was compared.", "Without a U, r²SCAN+rVV10 can turn an insulating sulfide or selenide with moments into a metal, as r²SCAN did GaV₄S₈ in our tests, though most such metals had no gap in HSE06 either.", "r²SCAN+rVV10 can give a metal moments that are too large, or that the real one lacks, and can choose the wrong order."], "caution": "Some of these results are doubtful; see the notes after them.", "values": {"formation_energy_eV_per_atom": -0.734, "energy_above_hull_meV_per_atom": 60, "cohesive_energy_eV_per_atom": 4.59, "band_gap_eV": 0.0, "states_at_fermi_level_per_eV_per_atom": 0.13, "unenhanced_sommerfeld_coefficient_mJ_per_K2_per_mol_of_atoms": 0.3, "density_g_per_cm3": 6.07, "volume_Å3_per_atom": 21.84, "magnetic_order": "antiferromagnetic", "kind_of_order_is_decided_in_this_method": false, "net_moment_μB_per_formula_unit": 0.0, "dimensions_of_bonding": 2, "is_polar": false, "nearest_neighbours_Å": {"Co–Se": 2.32, "Nb–Se": 2.6}, "neighbours": {"Co": "4 Se (2 at 2.32 and 2 at 2.34 Å) [CoSe₄ square]", "Nb": "7 Se at 2.60 to 2.73 Å", "Se1": "1 Co at 2.34 Å and 2 Nb at 2.62 Å", "Se2": "1 Co at 2.32 Å and 2 Nb at 2.60 Å", "Se3": "3 Nb (2 at 2.64 and 1 at 2.73 Å)"}, "shortest_distances_of_other_pairs_Å": {"Co–Nb": 3.24, "Co–Co": 3.39, "Nb–Nb": 3.39}, "lowest_mixture_of_other_formulas": [{"formula": "NbSe2", "space_group": "P6_3/mmc", "share_of_atoms": 0.667, "formation_energy_eV_per_atom": -1.009, "structure_is_from": "the Materials Project"}, {"formula": "CoSe2", "space_group": "Pnnm", "share_of_atoms": 0.333, "formation_energy_eV_per_atom": -0.363, "structure_is_from": "the Materials Project"}], "energy_above_that_mixture_meV_per_atom": 60}, "structure": {"cell": {"a": 12.656, "b": 3.387, "c": 10.391, "beta": 118.04}, "sites": [["Co", "2a", 0, 0, 0], ["Nb", "4i", 0.3232, 0, 0.7134], ["Se", "4i", 0.0014, 0, 0.2257], ["Se", "4i", 0.2076, 0, 0.1171], ["Se", "4i", 0.3415, 0, 0.4619]], "relaxed_in": "r²SCAN+rVV10", "before_relaxation": {"source": "a calculated one from the Alexandria database", "space_group": "C2/m", "cell": {"a": 13.839, "b": 3.379, "c": 10.927, "beta": 122.34}, "sites": [["Co", "2a", 0, 0, 0], ["Nb", "4i", 0.3266, 0, 0.7151], ["Se", "4i", 0.0063, 0, 0.2185], ["Se", "4i", 0.1995, 0, 0.1213], ["Se", "4i", 0.3336, 0, 0.4677]]}}, "notes_on_the_results": {"notes": ["DFT reaches this structure both by itself and after a learned potential has taken the relaxation's first steps. No distortion of lower symmetry was looked for, except any that an order of spins or orbitals brings, so the crystal may be unstable against one.", "Through its 4 Se, Co shares edges with 4 Nb. Through its 7 Se, Nb shares faces with 2 Nb, and edges with 2 Co and 2 Nb.", "The strongest bonds, judged by their lengths, form layers, and the shortest contact between those is Se–Se at 3.52 Å.", "The magnetic order is undecided, since the lowest states are too close to rank with confidence.", "Its electrons could fill whole bands, but these overlap the next by at least 0.80 eV."]}, "run_times": {"relaxation_and_ground_state": ["The learned potential PET-OMat, first guess at the structure, which DFT may not use (9 atoms): 9 s on 4 vCPUs (AMD EPYC).", "r²SCAN+rVV10 single point, 2 runs (9 atoms, spin-polarised): 20 s (54 k-points) and 21 s (48 k-points) on 4 vCPUs (AMD EPYC).", "r²SCAN+rVV10 single point, 25 runs (light settings): from 7 s (9 atoms, 240 k-points, spin-polarised) to 1.9 min (36 atoms, 60 k-points, spin-polarised) on 16 vCPUs (AMD EPYC), summing to 10 min.", "r²SCAN+rVV10 relaxation, 10 runs (spin-polarised): from 7 s (9 atoms, 108 k-points, 2 steps) to 7.6 min (36 atoms, 60 k-points, 16 steps) on 16 vCPUs (AMD EPYC), summing to 19 min.", "r²SCAN+rVV10 single point with band energies (18 atoms, 320 k-points, bands at 180 k-points, spin-polarised): 1.7 min on 16 vCPUs (AMD EPYC).", "Together these used 8.2 vCPU-hours."]}}